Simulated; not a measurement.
{"formula": "La3RuAl", "space_group": "P-1", "property": "relaxed structure and formation energy", "method": {"name": "r²SCAN", "program": "dft", "known_error": "On alloys and other crystals with few anions or none in our tests, it missed measured formation enthalpies by 0.05 eV per atom and volumes by 1.5% on average. Its competing phases and elements may have used any of our builds. Put on one zero, their energies agreed within 0.13 meV per atom in nine of ten, but about one magnetic run in fifty ended in another state."}, "notes": ["The hull is built from a list of measured and predicted phases of these elements, in the same method. Most of those were relaxed by a learned potential and then loosely by DFT, which in a few left the potential's cell as it was.", "In our tests the cohesive energies of 22 transition metals missed by 0.4 eV per atom on average, and a compound carries its elements' errors in proportion.", "The states at the Fermi level are averaged over about 0.1 eV.", "A label such as La1 counts that element's sites, in the structure's order.", "The crystal's structure is within 0.1 Å of space group C2/m.", "The formation energy is relative to double hcp La, hcp Ru and fcc Al.", "Our list of phases has no other structure of this formula, so none was compared."], "structure": {"cell": {"a": 5.498, "b": 6.457, "c": 9.6, "alpha": 108.91, "beta": 90.11, "gamma": 115.07}, "sites": [["La", "2i", 0.1181, 0.2369, 0.2529], ["La", "2i", 0.1468, 0.2928, 0.6374], ["La", "2i", 0.3723, 0.7458, 0.0737], ["Ru", "2i", 0.0999, 0.197, 0.9339], ["Al", "2i", 0.413, 0.8264, 0.5595]], "relaxed_in": "r²SCAN", "before_relaxation": {"source": "a calculated one from the Alexandria database", "space_group": "P-1", "cell": {"a": 5.534, "b": 6.468, "c": 9.44, "alpha": 108.58, "beta": 90.63, "gamma": 114.55}, "sites": [["La", "2i", 0.1205, 0.2444, 0.2544], ["La", "2i", 0.1503, 0.2943, 0.6407], ["La", "2i", 0.3692, 0.7488, 0.0734], ["Ru", "2i", 0.1116, 0.2082, 0.9378], ["Al", "2i", 0.4096, 0.824, 0.5594]]}}, "values": {"formation_energy_eV_per_atom": -0.307, "energy_above_hull_meV_per_atom": 89, "cohesive_energy_eV_per_atom": 4.64, "band_gap_eV": 0.0, "states_at_fermi_level_per_eV_per_atom": 0.6, "unenhanced_sommerfeld_coefficient_mJ_per_K2_per_mol_of_atoms": 1.41, "density_g_per_cm3": 6.28, "volume_Å3_per_atom": 28.81, "magnetic_order": "none", "dimensions_of_bonding": 3, "is_polar": false, "nearest_neighbours_Å": {"La–Ru": 2.53, "Al–Al": 2.66}, "neighbours": {"La1": "2 Ru at 2.53 and 2.99 Å (65° apart), 3 Al (2 at 3.38 and 1 at 3.64 Å) and 7 La at 3.59 to 3.94 Å", "La2": "1 Ru at 3.09 Å, 5 Al at 3.27 to 3.76 Å and 8 La at 3.49 to 4.07 Å", "La3": "3 Ru (1 at 2.77, 1 at 2.78 and 1 at 3.00 Å), 1 Al at 3.51 Å and 11 La at 3.72 to 4.21 Å", "Ru": "6 La at 2.53 to 3.09 Å and 1 Ru at 3.00 Å", "Al": "1 Al at 2.66 Å and 9 La at 3.27 to 3.76 Å"}, "lowest_mixture_of_other_formulas": [{"formula": "La5Ru3Al2", "space_group": "I2_13", "share_of_atoms": 0.444, "formation_energy_eV_per_atom": -0.475, "structure_is_from": "the Materials Project"}, {"formula": "La4Ru", "space_group": "I4_1/amd", "share_of_atoms": 0.333, "formation_energy_eV_per_atom": -0.244, "structure_is_from": "Alexandria"}, {"formula": "LaAl", "space_group": "Cmcm", "share_of_atoms": 0.222, "formation_energy_eV_per_atom": -0.466, "structure_is_from": "the Materials Project"}], "energy_above_that_mixture_meV_per_atom": 89}, "notes_on_the_results": {"notes": ["DFT reaches this structure both by itself and after a learned potential has taken the relaxation's first steps. No distortion of lower symmetry was looked for, except any that an order of spins or orbitals brings, so the crystal may be unstable against one.", "No lower state came from starting with parallel or opposed spins."]}, "run_times": {"relaxation_and_ground_state": ["The learned potential PET-MAD, first guess at the structure, which DFT may not use (10 atoms): 17 s on 4 vCPUs (Intel Xeon).", "r²SCAN single point, 2 runs (10 atoms, 48 k-points, spin-polarised): 30 to 31 s each on 4 vCPUs (AMD EPYC).", "r²SCAN single point, 11 runs (light settings): from 8 s (10 atoms, 140 k-points) to 60 s (20 atoms, 63 k-points, spin-polarised) on 16 vCPUs, summing to 5.0 min.", "r²SCAN relaxation, 3 runs (10 atoms): from 9 s (60 k-points, 5 steps) to 53 s (144 k-points, 12 steps) on 16 vCPUs, summing to 86 s.", "r²SCAN single point with band energies (10 atoms, 168 k-points, bands at 364 k-points): 15 s on 16 vCPUs (AMD EPYC).", "Together these used 1.9 vCPU-hours."]}}